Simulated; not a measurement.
{"formula": "Ca2SiO4", "space_group": "Pnma", "property": "quasiparticle band gap", "method": {"name": "G₀W₀ from r²SCAN, without phonons or spin–orbit coupling", "program": "dft", "known_error": "In our tests on 11 crystals to which it gave over 7 eV, G₀W₀ from r²SCAN missed the measured band gap by 0.45 eV on average and by up to 0.9, and was too wide in all five oxides and too narrow in three of four fluorides."}, "notes": ["Those differ slightly, which adds to the error of any difference between the runs, and can by itself fail a check.", "Excitons absorb light below this gap: by some tens of meV in a covalent semiconductor, by up to several tenths of an eV in an oxide, and by 1 to 4 eV where molecular ions or separate groups, such as NO₂⁻ or VO₄³⁻, hold them.", "The DFT code gives the quasiparticle levels, and our own scripts extrapolate them in plane waves and k-points and interpolate them onto a denser mesh of k-points.", "Coordinates of k are in the reciprocal axes of the conventional cell."], "structure": {"cell": {"a": 11.206, "b": 6.748, "c": 5.075}, "sites": [["Ca", "4a", 0, 0, 0], ["Ca", "4c", 0.2193, 0.25, 0.4903], ["Si", "4c", 0.4036, 0.25, 0.9272], ["O", "4c", 0.0391, 0.25, 0.7028], ["O", "4c", 0.4073, 0.25, 0.2475], ["O", "8d", 0.1623, 0.5555, 0.297]], "relaxed_in": "r²SCAN", "starting_structure": "a measured one from the Crystallography Open Database"}, "values": {"band_gap_eV": 7.23, "gap_type": "indirect", "valence_top_at": "zone-boundary point k = (0, 0, 0.5)", "conduction_bottom_at": "Γ", "least_direct_gap_eV": 7.37, "least_direct_gap_at": "Γ", "numerical_error_eV": 0.1, "quasiparticle_weight_at_valence_top": 0.8, "quasiparticle_weight_at_conduction_bottom": 0.86, "gap_between_the_same_states_in_r²SCAN_eV": 4.81, "gap_between_the_same_states_with_bare_exchange_eV": 14.3}, "ground_state": {"method": "r²SCAN", "program": "dft", "energy_above_hull_meV_per_atom": 0, "band_gap_eV": 4.8, "magnetic_order": "none"}, "notes_on_the_results": {"notes": ["On 18 k-points, with the screening and the empty bands cut off at 100 eV, G₀W₀'s gap is an unconverged 6.64 eV. Extrapolating the mesh, from 8 and 18 points, changes that by −0.02 eV. Extrapolating the basis, by runs with harder PAW files and cutoffs of up to 260 eV on a coarser mesh, and by a remainder that is fitted to higher cutoffs in small cells, changes it by +0.61 eV. An edge lies between the mesh's points, where the correction is interpolated. The numerical error is about ±0.10 eV, mostly from the basis."]}, "run_times": {"this_property": ["G₀W₀@r²SCAN quasiparticle energies with their ground state, 2 runs (28 atoms, 968 bands, 100 eV screening cutoff): 21 s (2 k-points) and 49 s (8 k-points) on 4 vCPUs (AMD EPYC).", "G₀W₀@r²SCAN quasiparticle energies with their ground state (28 atoms, 18 k-points, 968 bands, 100 eV screening cutoff): 32 s on 16 vCPUs (AMD EPYC).", "G₀W₀@r²SCAN quasiparticle energies with their ground state (28 atoms, 2 k-points, 1,034 bands, 105 eV screening cutoff): 3.6 min on 4 vCPUs (AMD EPYC).", "G₀W₀@r²SCAN quasiparticle energies with their ground state (28 atoms, 2 k-points, 1,943 bands, 165 eV screening cutoff): 4.4 min on 16 vCPUs (AMD EPYC).", "G₀W₀@r²SCAN quasiparticle energies with their ground state (28 atoms, 2 k-points, 3,750 bands, 260 eV screening cutoff): 16 min on 60 vCPUs (Intel Xeon).", "r²SCAN single point with band energies (28 atoms, 24 k-points, bands at 6 k-points): 14 s on 4 vCPUs (AMD EPYC).", "Together these used 18 vCPU-hours."]}}